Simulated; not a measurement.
{"formula": "Li2EuMg2Ge2", "space_group": "R-3m", "property": "band gap", "method": {"name": "HSE06, without phonons or spin–orbit coupling", "program": "dft", "known_error": "In our tests HSE06 closed several narrow gaps, of up to 0.3 eV, and an optical one of 0.75 eV. A zero can also be false where the real crystal has a lower symmetry."}, "notes": ["The remaining notes are on the crystal's structure and ground state.", "r²SCAN puts Eu's filled 4f levels too high, which narrows the gap of a compound of divalent Eu or closes it, and its volume can be 5% too small.", "r²SCAN can choose the wrong magnetic order in a metal."], "structure": {"cell": {"a": 4.508, "c": 24.624}, "sites": [["Li", "6c", 0, 0, 0.4213], ["Eu", "3a", 0, 0, 0], ["Mg", "6c", 0, 0, 0.1346], ["Ge", "6c", 0, 0, 0.2487]], "relaxed_in": "r²SCAN", "starting_structure": "a calculated one from the Alexandria database"}, "values": {"band_gap_eV": 0.0}, "ground_state": {"method": "r²SCAN", "program": "dft", "energy_above_hull_meV_per_atom": 5, "band_gap_eV": 0.0, "magnetic_order": "ferromagnetic"}, "notes_on_the_results": {"notes": ["The valence and conduction bands overlap, by at least 0.46 eV.", "It isn't counted as a half-metal in HSE06: the minority spin has a gap of 0.17 eV, but the Fermi level lies at or beyond its lower edge."]}, "run_times": {"this_property": ["HSE06 single point with band energies, 2 runs (7 atoms, 108 k-points, bands at 6 k-points, spin-polarised): 49 to 61 s each on 16 vCPUs (Intel Xeon).", "PBEsol+U single point, 2 runs (7 atoms, 25 k-points, spin-polarised): 5 to 6 s each on 4 vCPUs (Intel Xeon).", "PBEsol+U search for the lowest filling of the orbitals (7 atoms, 25 k-points, spin-polarised, light settings): 8 s on 4 vCPUs (Intel Xeon).", "Together these used 31 vCPU-minutes."]}}